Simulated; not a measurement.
{"formula": "SmPd2Al3", "space_group": "P6/mmm", "property": "formation and cohesive energy", "units": {"formation energy": "eV per atom"}, "notes": ["The measured volume is a single paper's, mostly at room temperature, and other papers' can differ from it by 1 or 2%.", "These energies are for 0 K, without zero-point motion, and without spin–orbit coupling unless their method names it.", "The starting structure is a measured one from the Crystallography Open Database, with 6 atoms in the primitive cell.", "Our PAW files hold the 4f electrons of Sm in the core, as those of a trivalent ion, so its 4f moments and levels are left out unless a method treats that shell by name.", "A method without structure_from relaxed the crystal itself. Its time sums all of its runs on this crystal, with any search of magnetic orders. A method with structure_from starts from that ground state, whose runs its time leaves out, and so does one with relaxed_again_from, which then relaxes the crystal by its own method. Runs on elements and free atoms, which many crystals share, are mostly left out too. Machines differ, so like runs' times can differ severalfold. K-points are counted before symmetry."], "calculated": {"the local density approximation": [{"method": "LDA", "program": "our DFT code", "notes": ["Its PAW files were made for PBE, and in tests two programs' LDA formation energies typically differed by 0.01 eV per atom, and by 0.02 in oxides."], "values": {"formation energy": -0.879}, "volume_above_measured_percent": -4.1, "vCPU_hours": 0.077, "longest_run": "Our DFT code, LDA relaxation (6 atoms, 1,200 k-points, 4 steps): 19 s on 4 vCPUs (AMD EPYC)"}], "GGAs": [{"method": "AM05", "program": "VASP 6.6.1", "values": {"formation energy": -0.851}, "volume_above_measured_percent": -1.5}, {"method": "BLYP", "program": "our DFT code", "values": {"formation energy": -0.865}, "volume_above_measured_percent": 6.0, "vCPU_hours": 0.081, "longest_run": "Our DFT code, BLYP relaxation (6 atoms, 441 k-points, 6 steps): 17 s on 4 vCPUs (AMD EPYC)", "notes_on_the_results": {"notes": ["Its formation energy is from rhombohedral Sm (space group R-3m), fcc Pd (space group Fm-3m, ferromagnetic in BLYP, unlike the real metal) and fcc Al (space group Fm-3m)."]}}, {"method": "PBE", "program": "our DFT code", "values": {"formation energy": -0.85}, "volume_above_measured_percent": 2.0, "vCPU_hours": 0.078, "longest_run": "Our DFT code, PBE relaxation (6 atoms, 972 k-points, 4 steps): 17 s on 4 vCPUs (AMD EPYC)"}, {"method": "PBEsol", "program": "our DFT code", "values": {"formation energy": -0.861}, "volume_above_measured_percent": -1.4, "vCPU_hours": 0.077, "longest_run": "Our DFT code, PBEsol relaxation (6 atoms, 972 k-points, 4 steps): 16 s on 4 vCPUs (AMD EPYC)"}, {"method": "revPBE", "program": "our DFT code", "values": {"formation energy": -0.841}, "volume_above_measured_percent": 3.7, "vCPU_hours": 0.079, "longest_run": "Our DFT code, revPBE relaxation (6 atoms, 972 k-points, 4 steps): 18 s on 4 vCPUs (AMD EPYC)", "notes_on_the_results": {"notes": ["Its formation energy is from rhombohedral Sm (space group R-3m), fcc Pd (space group Fm-3m, ferromagnetic in revPBE, unlike the real metal) and fcc Al (space group Fm-3m)."]}}, {"method": "RPBE", "program": "our DFT code", "values": {"formation energy": -0.838}, "volume_above_measured_percent": 4.4, "vCPU_hours": 0.079, "longest_run": "Our DFT code, RPBE relaxation (6 atoms, 972 k-points, 4 steps): 16 s on 4 vCPUs (AMD EPYC)", "notes_on_the_results": {"notes": ["Its formation energy is from rhombohedral Sm (space group R-3m), fcc Pd (space group Fm-3m, ferromagnetic in RPBE, unlike the real metal) and fcc Al (space group Fm-3m)."]}}], "GGAs with dispersion forces": [{"method": "BEEF-vdW", "program": "VASP 6.6.1", "values": {"formation energy": -0.822}, "volume_above_measured_percent": 2.8, "notes_on_the_results": {"notes": ["Its formation energy is from rhombohedral Sm (space group R-3m), fcc Pd (space group Fm-3m, ferromagnetic in BEEF-vdW, unlike the real metal) and fcc Al (space group Fm-3m)."]}}, {"method": "optB86b-vdW", "program": "VASP 6.6.1", "values": {"formation energy": -0.854}, "volume_above_measured_percent": 0.1, "notes_on_the_results": {"notes": ["Its formation energy is from rhombohedral Sm (space group R-3m), fcc Pd (space group Fm-3m, ferromagnetic in optB86b-vdW, unlike the real metal) and fcc Al (space group Fm-3m)."]}}, {"method": "optB88-vdW", "program": "VASP 6.6.1", "values": {"formation energy": -0.863}, "volume_above_measured_percent": 1.4, "notes_on_the_results": {"notes": ["Its formation energy is from rhombohedral Sm (space group R-3m), fcc Pd (space group Fm-3m, ferromagnetic in optB88-vdW, unlike the real metal) and fcc Al (space group Fm-3m)."]}}, {"method": "PBE+D3", "program": "our DFT code", "values": {"formation energy": -0.841}, "volume_above_measured_percent": -1.6, "vCPU_hours": 0.079, "longest_run": "Our DFT code, PBE+D3 relaxation (6 atoms, 972 k-points, 4 steps): 17 s on 4 vCPUs (AMD EPYC)"}, {"method": "rev-vdW-DF2", "program": "VASP 6.6.1", "values": {"formation energy": -0.858}, "volume_above_measured_percent": 0.3, "notes_on_the_results": {"notes": ["Its formation energy is from rhombohedral Sm (space group R-3m), fcc Pd (space group Fm-3m, ferromagnetic in rev-vdW-DF2, unlike the real metal) and fcc Al (space group Fm-3m)."]}}, {"method": "revPBE+D3", "program": "our DFT code", "values": {"formation energy": -0.815}, "volume_above_measured_percent": -3.1, "vCPU_hours": 0.081, "longest_run": "Our DFT code, revPBE+D3 relaxation (6 atoms, 972 k-points, 4 steps): 18 s on 4 vCPUs (AMD EPYC)"}, {"method": "rVV10", "program": "VASP 6.6.1", "values": {"formation energy": -0.812}, "volume_above_measured_percent": 3.1, "notes_on_the_results": {"notes": ["Its formation energy is from rhombohedral Sm (space group R-3m), fcc Pd (space group Fm-3m, ferromagnetic in rVV10, unlike the real metal) and fcc Al (space group Fm-3m)."]}}, {"method": "vdW-DF-cx", "program": "VASP 6.6.1", "values": {"formation energy": -0.853}, "volume_above_measured_percent": -0.7}, {"method": "vdW-DF2", "program": "VASP 6.6.1", "values": {"formation energy": -0.813}, "volume_above_measured_percent": 7.6, "notes_on_the_results": {"notes": ["Its formation energy is from rhombohedral Sm (space group R-3m), fcc Pd (space group Fm-3m, ferromagnetic in vdW-DF2, unlike the real metal) and fcc Al (space group Fm-3m)."]}}, {"method": "vdW-DF3-opt2", "program": "VASP 6.6.1", "values": {"formation energy": -0.859}, "volume_above_measured_percent": -0.1, "notes_on_the_results": {"notes": ["Its formation energy is from rhombohedral Sm (space group R-3m), fcc Pd (space group Fm-3m, ferromagnetic in vdW-DF3-opt2, unlike the real metal) and fcc Al (space group Fm-3m)."]}}], "meta-GGAs": [{"method": "LAK", "program": "VASP 6.6.1", "values": {"formation energy": -0.813}, "volume_above_measured_percent": 3.4, "notes_on_the_results": {"notes": ["Its formation energy is from rhombohedral Sm (space group R-3m, with weak antiferromagnetic 5d moments in LAK), fcc Pd (space group Fm-3m, ferromagnetic in LAK, unlike the real metal) and fcc Al (space group Fm-3m)."]}}, {"method": "MS2", "program": "VASP 6.6.1", "values": {"formation energy": -0.853}, "volume_above_measured_percent": -1.0, "notes_on_the_results": {"notes": ["Its formation energy is from rhombohedral Sm (space group R-3m), fcc Pd (space group Fm-3m, ferromagnetic in MS2, unlike the real metal) and fcc Al (space group Fm-3m)."]}}, {"method": "OFR2", "program": "VASP 6.6.1", "notes": ["In our tests this functional took one or more elements, which it isn't run on, to energies that seem too low by over 0.1 eV per atom. A compound could do the same."], "values": {"formation energy": -0.872}, "volume_above_measured_percent": -1.3, "notes_on_the_results": {"notes": ["Its formation energy is from rhombohedral Sm (space group R-3m), fcc Pd (space group Fm-3m, ferromagnetic in OFR2, unlike the real metal) and fcc Al (space group Fm-3m)."]}}, {"method": "revTPSS", "program": "VASP 6.6.1", "notes": ["In our tests this functional took one or more elements, which it isn't run on, to energies that seem too low by over 0.1 eV per atom. A compound could do the same."], "values": {"formation energy": -0.837}, "volume_above_measured_percent": -1.0, "notes_on_the_results": {"notes": ["Its formation energy is from rhombohedral Sm (space group R-3m), fcc Pd (space group Fm-3m, ferromagnetic in revTPSS, unlike the real metal) and fcc Al (space group Fm-3m)."]}}, {"method": "r²SCAN", "program": "our DFT code", "values": {}, "volume_above_measured_percent": 0.2, "vCPU_hours": 0.1, "longest_run": "Our DFT code, r²SCAN relaxation (6 atoms, 441 k-points, 6 steps): 14 s on 4 vCPUs (Intel Xeon)", "notes_on_the_results": {"notes": ["Its formation energy is from rhombohedral Sm (space group R-3m), fcc Pd (space group Fm-3m, ferromagnetic in r²SCAN, unlike the real metal; the moments lower it by about 10 meV per atom) and fcc Al (space group Fm-3m)."]}}, {"method": "r²SCAN", "program": "VASP 6.6.1", "values": {}, "volume_above_measured_percent": 0.1, "notes_on_the_results": {"notes": ["Its formation energy is from rhombohedral Sm (space group R-3m), fcc Pd (space group Fm-3m, ferromagnetic in r²SCAN, unlike the real metal; the moments lower it by about 10 meV per atom) and fcc Al (space group Fm-3m)."]}}, {"method": "r²SCAN+D3", "program": "our DFT code", "values": {}, "volume_above_measured_percent": -1.4, "vCPU_hours": 0.089, "longest_run": "Our DFT code, r²SCAN+D3 relaxation (6 atoms, 972 k-points, 4 steps): 15 s on 4 vCPUs (AMD EPYC)", "notes_on_the_results": {"notes": ["Its formation energy is from rhombohedral Sm (space group R-3m), fcc Pd (space group Fm-3m, ferromagnetic in r²SCAN+D3, unlike the real metal; the moments lower it by about 10 meV per atom) and fcc Al (space group Fm-3m)."]}}, {"method": "r²SCAN+D4", "program": "our DFT code", "values": {}, "volume_above_measured_percent": -0.7, "vCPU_hours": 0.11, "longest_run": "Our DFT code, r²SCAN+D4 single point with band energies (6 atoms, 640 k-points, bands at 171 k-points): 13 s on 4 vCPUs (AMD EPYC)", "notes_on_the_results": {"notes": ["Its formation energy is from rhombohedral Sm (space group R-3m), fcc Pd (space group Fm-3m, ferromagnetic in r²SCAN+D4, unlike the real metal; the moments lower it by about 10 meV per atom) and fcc Al (space group Fm-3m)."]}}, {"method": "r²SCAN+rVV10", "program": "our DFT code", "values": {}, "volume_above_measured_percent": -0.7, "vCPU_hours": 0.11, "longest_run": "Our DFT code, r²SCAN+rVV10 relaxation (6 atoms, 441 k-points, 5 steps): 11 s on 4 vCPUs (AMD EPYC)", "notes_on_the_results": {"notes": ["Its formation energy is from rhombohedral Sm (space group R-3m), fcc Pd (space group Fm-3m, ferromagnetic in r²SCAN+rVV10, unlike the real metal; the moments lower it by about 10 meV per atom) and fcc Al (space group Fm-3m)."]}}, {"method": "SCAN", "program": "VASP 6.6.1", "values": {"formation energy": -0.982}, "volume_above_measured_percent": -1.3, "notes_on_the_results": {"notes": ["Its formation energy is from rhombohedral Sm (space group R-3m), fcc Pd (space group Fm-3m, ferromagnetic in SCAN, unlike the real metal) and fcc Al (space group Fm-3m)."]}}], "hybrid functionals": [{"method": "B3LYP", "program": "our DFT code", "values": {"formation energy": -0.998}, "volume_above_measured_percent": 3.4, "vCPU_hours": 1.1, "longest_run": "Our DFT code, B3LYP relaxation (6 atoms, 150 k-points, 5 steps): 86 s on 16 vCPUs (AMD EPYC)", "notes_on_the_results": {"notes": ["Its formation energy is from rhombohedral Sm (space group R-3m), fcc Pd (space group Fm-3m, ferromagnetic in the lowest state that our search found in B3LYP, unlike the real metal) and fcc Al (space group Fm-3m)."]}}, {"method": "HSE06", "program": "our DFT code", "values": {}, "volume_above_measured_percent": 0.3, "vCPU_hours": 1.1, "longest_run": "Our DFT code, HSE06 relaxation (6 atoms, 150 k-points, 4 steps): 77 s on 16 vCPUs (AMD EPYC)", "notes_on_the_results": {"notes": ["Its formation energy is from rhombohedral Sm (space group R-3m), fcc Pd (space group Fm-3m, ferromagnetic in the lowest state that our search found in HSE06, unlike the real metal; the moments lower it by about 50 meV per atom) and fcc Al (space group Fm-3m)."]}}, {"method": "HSE06+D3", "program": "our DFT code", "values": {"formation energy": -0.986}, "volume_above_measured_percent": -4.4, "vCPU_hours": 0.93, "longest_run": "Our DFT code, HSE06+D3 relaxation (6 atoms, 150 k-points, 5 steps): 98 s on 16 vCPUs (AMD EPYC)", "notes_on_the_results": {"notes": ["Its formation energy is from rhombohedral Sm (space group R-3m), fcc Pd (space group Fm-3m, ferromagnetic in the lowest state that our search found in HSE06+D3, unlike the real metal; the moments lower it by about 50 meV per atom) and fcc Al (space group Fm-3m)."]}}, {"method": "HSEsol", "program": "our DFT code", "values": {"formation energy": -0.996}, "volume_above_measured_percent": -1.9, "vCPU_hours": 1.2, "longest_run": "Our DFT code, HSEsol relaxation (6 atoms, 150 k-points, 6 steps): 1.9 min on 16 vCPUs (Intel Xeon)", "notes_on_the_results": {"notes": ["Its formation energy is from rhombohedral Sm (space group R-3m), fcc Pd (space group Fm-3m, ferromagnetic in the lowest state that our search found in HSEsol, unlike the real metal) and fcc Al (space group Fm-3m)."]}}, {"method": "PBE0", "program": "our DFT code", "values": {}, "volume_above_measured_percent": 0.3, "vCPU_hours": 1.3, "longest_run": "Our DFT code, PBE0 relaxation (6 atoms, 150 k-points, 4 steps): 1.9 min on 16 vCPUs (AMD EPYC)", "notes_on_the_results": {"notes": ["Its formation energy is from rhombohedral Sm (space group R-3m), fcc Pd (space group Fm-3m, ferromagnetic in the lowest state that our search found in PBE0, unlike the real metal) and fcc Al (space group Fm-3m)."]}}, {"method": "r²SCAN0", "program": "our DFT code", "values": {}, "volume_above_measured_percent": -0.7, "vCPU_hours": 1.3, "longest_run": "Our DFT code, r²SCAN0 relaxation (6 atoms, 150 k-points, 4 steps): 1.7 min on 16 vCPUs (Intel Xeon)", "notes_on_the_results": {"notes": ["Its formation energy is from rhombohedral Sm (space group R-3m), fcc Pd (space group Fm-3m, ferromagnetic in the lowest state that our search found in r²SCAN0, unlike the real metal) and fcc Al (space group Fm-3m)."]}}, {"method": "r²SCANh", "program": "our DFT code", "values": {}, "volume_above_measured_percent": -0.2, "vCPU_hours": 1.6, "longest_run": "Our DFT code, r²SCANh single point (6 atoms, 150 k-points, spin-polarised): 3.1 min on 16 vCPUs (AMD EPYC)", "notes_on_the_results": {"notes": ["Its formation energy is from rhombohedral Sm (space group R-3m), fcc Pd (space group Fm-3m, ferromagnetic in the lowest state that our search found in r²SCANh, unlike the real metal) and fcc Al (space group Fm-3m)."]}}]}}